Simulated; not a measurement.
{"formula": "Cs3CuCd2F9", "space_group": "C2/m", "property": "band gap", "method": {"name": "HSE06, without phonons or spin–orbit coupling", "program": "dft", "known_error": "In our tests on 44 magnetic insulators of 3d metals, HSE06 missed the measured gap, mostly an edge of absorption, by 0.7 eV on average, and was usually too wide."}, "notes": ["Whether the gap is direct is judged in the zone of the magnetic cell, which is twice as large as the crystal's primitive cell and folds its bands.", "Excitations within a partly filled d shell can absorb light far below this gap.", "The remaining notes are on the crystal's structure and ground state.", "r²SCAN can choose the wrong magnetic order, or give one to a crystal that really has none."], "values": {"band_gap_eV": 4.06, "gap_type": "indirect, but nearly direct", "least_direct_gap_eV": 4.07, "sizes_of_the_largest_moments_within_atomic_spheres_μB": {"Cu": 0.83}}, "structure": {"cell": {"a": 10.644, "b": 6.24, "c": 7.599, "beta": 91.22}, "sites": [["Cs", "2a", 0, 0, 0], ["Cs", "4i", 0.3357, 0, 0.3336], ["Cu", "2c", 0, 0, 0.5], ["Cd", "4i", 0.3308, 0, 0.8228], ["F", "2b", 0, 0.5, 0], ["F", "4e", 0.25, 0.25, 0], ["F", "4i", 0.1465, 0, 0.6499], ["F", "8j", 0.0847, 0.2432, 0.3409]], "relaxed_in": "r²SCAN", "starting_structure": "a calculated one from the Alexandria database"}, "ground_state": {"method": "r²SCAN", "program": "dft", "energy_above_hull_meV_per_atom": 20, "band_gap_eV": 1.01, "magnetic_order": "antiferromagnetic"}, "notes_on_the_results": {"notes": ["The remaining notes are on the crystal's structure and ground state.", "The crystal's relaxation began in space group P-3m1 with 15 atoms in the primitive cell, and didn't keep that symmetry."]}, "run_times": {"this_property": ["HSE06 single point with band energies (30 atoms, 24 k-points, bands at 3 k-points, spin-polarised): 55 s on 32 vCPUs (Intel Xeon)."]}}